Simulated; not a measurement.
{"formula": "Sr5Pu3O12", "space_group": "Amm2", "property": "magnetic ground state among collinear orders", "method": {"name": "r²SCAN+U (U = 1 eV on Pu)", "program": "dft", "known_error": "Our tests don't give its error for the magnetic order of a compound of Np or Pu, and it can choose the wrong order, or give one to a crystal that really has none."}, "notes": ["The moments are spins alone, and a site's is that within a sphere whose radius is about 0.4 of its atom's shortest bond.", "A label such as Pu2 counts that element's sites, in the structure's order.", "The values with spin–orbit coupling rest on a further run, with no atom moved and the spins started along c. All the others leave it out. A small change in an actinide's spin doesn't show that the coupling matters little.", "The moments on plutonium are the spins alone, without the orbital moment, which opposes the spin and is usually as large or larger. The real moments on plutonium, and their order, may be quite different, or they may vanish.", "With spin–orbit coupling a gap in r²SCAN+U is usually too narrow, so it needn't be nearer the real one than the gap without.", "With a U, an order of the f orbitals can distort a crystal far more than it really does."], "caution": "Some of these results are doubtful; see the notes after them.", "structure": {"cell": {"a": 3.58, "b": 17.585, "c": 10.051}, "sites": [["Sr", "2a", 0, 0, 0], ["Sr", "4d", 0, 0.1396, 0.4251], ["Sr", "4d", 0, 0.1655, 0.7753], ["Pu", "2b", 0.5, 0, 0.6247], ["Pu", "4e", 0.5, 0.1712, 0.1072], ["O", "2a", 0, 0, 0.4854], ["O", "2a", 0, 0, 0.7611], ["O", "4d", 0, 0.1047, 0.1765], ["O", "4d", 0, 0.2327, 0.0336], ["O", "4e", 0.5, 0.1048, 0.9418], ["O", "4e", 0.5, 0.1247, 0.6058], ["O", "4e", 0.5, 0.2228, 0.2869]], "relaxed_in": "r²SCAN+U (U = 1 eV on Pu)", "starting_structure": "a guess, made by putting other elements into another crystal's structure, and relaxing or resizing it with learned potentials"}, "values": {"magnetic_order": "ferromagnetic", "kind_of_order_is_decided_in_this_method": false, "net_moment_μB_per_formula_unit": 10.0, "magnetisation_T": 0.37, "site_moments_μB": {"Pu2": 2.76, "Pu1": 3.55, "O4": -0.04, "O2": -0.04, "O3": -0.04, "O6": -0.04, "O7": -0.11, "O5": -0.11}, "with_spin_orbit": {"sizes_of_spin_moments_μB": {"Pu": {"from": 2.58, "to": 3.36}}, "net_spin_moment_μB_per_formula_unit": 9.58}, "without_it_on_the_same_k_points": {"sizes_of_spin_moments_μB": {"Pu": {"from": 2.76, "to": 3.55}}, "net_spin_moment_μB_per_formula_unit": 10.0}, "list_of_orders": [{"order": "spins opposed in none of the Pu2–Pu2 pairs at 3.58 Å, none of the Pu1–Pu2 pairs at 5.71 Å and half of the Pu2–Pu2 pairs at 5.74 Å", "energy_meV_per_magnetic_atom": -14.3}, {"order": "spins opposed in none of the Pu2–Pu2 pairs at 3.58 Å, none of the Pu1–Pu2 pairs at 5.71 Å and all of the Pu2–Pu2 pairs at 5.74 Å", "energy_meV_per_magnetic_atom": -13.6}, {"order": "spins opposed in none of the Pu2–Pu2 pairs at 3.58 Å, all of the Pu1–Pu2 pairs at 5.71 Å and all of the Pu2–Pu2 pairs at 5.74 Å", "energy_meV_per_magnetic_atom": -13.4}, {"order": "spins opposed in all of the Pu2–Pu2 pairs at 3.58 Å, none of the Pu1–Pu2 pairs at 5.71 Å and none of the Pu2–Pu2 pairs at 5.74 Å", "energy_meV_per_magnetic_atom": -4.6}, {"order": "parallel spins", "energy_meV_per_magnetic_atom": 0}]}, "ground_state": {"method": "r²SCAN+U", "program": "dft", "energy_above_hull_meV_per_atom": 3}, "notes_on_the_results": {"notes": ["By their coarse meshes of k-points, the list's energies can be several meV off.", "The crystal's relaxation began in space group P-62m with 20 atoms in the primitive cell, and didn't keep that symmetry.", "The magnetic order is undecided, since the states that were compared may fill their orbitals differently. The values are for the one that ends lowest.", "This is the lowest state found from ten collinear starts. The list's distances and energies, per Pu, are from rougher runs with fewer k-points, on the structure relaxed from parallel spins. With the two compared states relaxed and with the full k-points, the best other state lies 1.2 meV per Pu higher. The list leaves out further states, from −4.0 up.", "The rougher runs and the final ones disagree by far more than their k-points explain, so they probably reached different fillings of the orbitals. So the differences from parallel spins in the list aren't couplings of the spins, and the order is in doubt.", "The electrons with a U may settle in several states, and this is the lowest that a search found in this cell. The orbitals with a U have less symmetry than the starting structure, and the atoms were free to follow. A run that starts from free atoms' orbitals, with high parallel spins, ends instead in a metal. That lies 17 meV per atom above the lowest state that a search of the orbitals finds, with both on a starting guess that a learned potential had relaxed and DFT hadn't."]}}